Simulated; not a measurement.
{"material": "amorphous C₅₇H₄₃ at 1.752 g/cm³", "family": "covalent amorphous films", "design": {"base": "C", "second": "H", "second_percent": 43, "third": null, "third_percent": 0, "fourth": null, "fourth_percent": 0, "packing": 72}, "nominal_atomic_percent": {"C": 57.0, "H": 43.0}, "method": "One cell of this glass, which learned potentials quenched from the melt and DFT then relaxed. One cell's values scatter about the glass's. Springs hindered gas molecules from forming while it was hot, and where there is Si they also hinder any O from bonding to C or H. The density is an input. So fast a quench leaves far more dangling bonds than a real film has, and the composition may really crystallise or unmix. VASP then calculated the cells in r²SCAN+rVV10 at one k-point, without spin. A cell counts as relaxed if no force is over 0.15 eV/Å. A learned potential proposes how the ions follow a strain or a field, and directions in which it slides are pinned. That can leave one cell's modulus a fifth too high. The moduli are Voigt's averages, an upper bound. Neighbours are counted within 0.4 Å of the sum of their covalent radii but not across four-membered rings, and their means are over the atoms other than hydrogen. The mean bond length averages each kind of bond's median, and leaves out bonds to hydrogen. The formation energy is from the elements' crystals and molecules, whose runs had their own cutoff and k-meshes, with no correction. The electrons' responses are plain r²SCAN's. The spectrum is of independent electrons on a finer mesh, with the empty bands raised by HSE06's shift. The index is at 633 nm, from ε∞ in a finite field, with that spectrum's dispersion. A defect's absorption can pull a cell's index below √ε∞.", "check_against_measurements": {"summary": "Against measurements on deposited films, at their measured densities, this method's mean error, and its root-mean-square error in a change, were: Young's modulus 15% high and 31% (9 cases, and 4 with no value); index 31% high and 76% (10 cases, and 7 with no value); dielectric constant κ 4% low and 23% (13 cases, and 1 with no value). Over amorphous materials of all sorts, they were 1% high and 2% for 50 bond lengths, and 1% high and 13% for 53 coordination numbers. The index did no better than predicting no change. No formation energy or thermal conductivity was compared.", "properties": {"Young's modulus": {"bar": "missed, with an error in a change of 31%, against a bar of 22% and 143% for predicting no change", "least_change_taken_as_resolved": "37%"}, "dielectric constant κ": {"bar": "missed, with an error in a change of 23%, against a bar of 15% and 40% for predicting no change", "least_change_taken_as_resolved": "27%"}, "mean bond length": {"bar": "missed, with an error in a change of 2.7% among films, against a bar of 2% and 22% for predicting no change", "least_change_taken_as_resolved": "4%"}, "mean coordination number": {"bar": "missed, with an error in a change of 13% (15% among films), against a bar of 10% and 69% for predicting no change", "least_change_taken_as_resolved": "17%"}}, "failed": {"refractive index": "an error in a change of 76%, against a bar of 3.5% and 18% for predicting no change"}}, "atoms_in_the_cell": {"C": 82, "H": 62}, "density_g_per_cm3": 1.752, "youngs_modulus_gpa": 109.904, "mean_coordination": 3.341, "mean_bond_length_angstrom": 1.451, "formation_energy_ev_per_atom": 0.085, "pressure_gpa": 5.55, "bulk_modulus_gpa": 86.992, "shear_modulus_gpa": 42.617, "hse06_gap_between_levels_at_gamma_ev": 0.693, "failures": ["It gave no response to a field. Its ε∞ was very uneven or far too large, as a level in the gap can make it, and is left out."], "structure_from_the_learned_potential": {"cubic_cell_side_angstrom": 9.976, "positions_angstrom": {"C": [[5.907, 2.8, 4.631], [1.998, 8.136, 3.737], [8.791, 1.723, 1.799], [0.856, 8.31, 4.678], [8.176, 3.633, 5.438], [3.919, 4.238, 3.916], [5.756, 2.07, 6.065], [2.585, 9.363, 3.391], [9.795, 4.286, 2.714], [3.976, 7.982, 5.835], [7.639, 9.179, 4.598], [6.953, 7.533, 9.721], [0.989, 8.393, 6.18], [7.208, 2.029, 9.23], [5.374, 6.031, 5.834], [7.678, 5.326, 1.955], [0.425, 5.542, 3.119], [8.165, 7.242, 6.251], [7.273, 7.784, 7.337], [2.87, 2.556, 0.182], [0.162, 8.89, 8.824], [5.075, 7.304, 5.369], [9.849, 9.634, 2.067], [7.94, 8.475, 0.122], [0.262, 4.968, 6.034], [9.437, 6.571, 3.385], [6.705, 3.915, 5.335], [4.48, 5.376, 6.714], [8.046, 6.496, 2.826], [4.806, 6.316, 0.241], [9.946, 6.918, 0.092], [1.887, 0.643, 3.329], [8.427, 8.036, 5.029], [8.805, 4.834, 5.756], [4.361, 2.745, 0.373], [1.127, 6.728, 9.119], [4.606, 3.03, 3.948], [8.642, 2.346, 5.558], [0.039, 0.354, 8.447], [2.243, 3.475, 9.121], [3.349, 6.059, 7.121], [4.412, 1.668, 6.637], [5.86, 0.656, 2.333], [3.977, 1.841, 3.495], [4.462, 0.525, 7.637], [0.763, 3.599, 9.45], [8.566, 4.169, 2.088], [9.574, 7.582, 4.307], [1.467, 8.137, 8.591], [4.627, 0.651, 2.964], [2.514, 6.923, 3.217], [1.886, 3.118, 3.37], [5.786, 7.417, 0.468], [3.635, 7.036, 2.365], [2.537, 8.738, 9.508], [9.364, 0.741, 7.166], [2.481, 3.011, 7.675], [1.824, 5.602, 3.344], [7.843, 5.855, 5.805], [4.347, 8.248, 2.268], [0.566, 3.105, 2.919], [6.305, 9.54, 1.569], [0.619, 0.689, 2.807], [9.577, 1.911, 6.522], [9.296, 8.19, 9.601], [2.564, 4.362, 3.52], [9.969, 1.896, 2.583], [3.887, 9.41, 2.905], [8.663, 0.382, 1.523], [6.595, 5.367, 5.468], [7.188, 6.763, 8.474], [8.155, 2.959, 1.387], [3.867, 2.963, 7.181], [3.107, 7.369, 6.733], [7.406, 3.078, 0.26], [5.498, 8.381, 1.437], [6.09, 3.42, 6.678], [4.104, 5.901, 1.519], [7.615, 9.511, 0.992], [1.87, 8.049, 7.115], [4.739, 3.977, 6.972], [2.58, 1.872, 3.457]], "H": [[6.238, 2.1, 8.763], [6.505, 1.3, 6.206], [0.522, 9.257, 1.27], [6.964, 9.562, 5.361], [1.979, 6.254, 9.596], [3.267, 5.245, 1.287], [5.296, 5.438, 9.798], [5.141, 9.719, 7.305], [4.875, 1.8, 0.503], [4.793, 3.249, 9.489], [0.086, 8.845, 6.551], [1.92, 3.659, 7.009], [6.389, 6.055, 8.275], [7.943, 2.154, 8.431], [4.778, 0.839, 8.627], [0.804, 6.108, 8.291], [3.479, 0.081, 7.728], [6.783, 3.539, 7.505], [0.826, 4.209, 5.497], [6.46, 1.548, 2.32], [0.336, 2.619, 9.649], [2.513, 9.82, 9.518], [2.064, 2.013, 7.552], [5.712, 7.751, 4.627], [7.716, 8.696, 7.723], [0.452, 4.823, 7.096], [3.542, 8.443, 9.222], [7.615, 5.642, 0.912], [0.673, 5.938, 5.776], [0.637, 4.177, 0.386], [0.318, 7.061, 1.119], [8.03, 1.571, 5.14], [7.314, 1.023, 9.613], [6.565, 2.229, 3.984], [2.367, 8.402, 0.555], [1.03, 0.803, 8.488], [8.526, 0.143, 6.833], [2.357, 2.727, 1.122], [7.886, 7.418, 2.267], [7.031, 8.927, 3.721], [2.721, 4.449, 9.238], [3.779, 8.989, 5.511], [0.556, 9.351, 4.508], [4.587, 3.338, 1.255], [6.276, 8.034, 7.005], [0.158, 4.066, 8.677], [4.799, 5.283, 2.089], [9.444, 0.832, 9.251], [4.443, 5.129, 4.211], [3.729, 1.359, 5.834], [2.643, 1.524, 9.892], [7.342, 6.552, 3.653], [0.309, 2.609, 6.928], [7.049, 4.065, 9.969], [2.635, 5.55, 7.736], [6.663, 4.989, 2.19], [9.554, 8.744, 2.615], [8.118, 6.191, 8.506], [4.079, 6.62, 9.462], [9.14, 7.12, 6.74], [8.293, 9.971, 4.226], [9.289, 6.055, 0.124]]}}, "structure_relaxed_by_dft": {"cubic_cell_side_angstrom": 9.976, "positions_angstrom": {"C": [[5.916, 2.812, 4.638], [1.982, 8.112, 3.76], [8.777, 1.736, 1.771], [0.846, 8.258, 4.729], [8.217, 3.662, 5.363], [3.893, 4.235, 3.931], [5.808, 2.093, 6.086], [2.556, 9.345, 3.407], [9.771, 4.296, 2.701], [3.982, 8.012, 5.847], [7.547, 9.161, 4.55], [6.948, 7.519, 9.725], [1.003, 8.373, 6.22], [7.171, 2.012, 9.18], [5.398, 6.068, 5.812], [7.631, 5.317, 1.953], [0.407, 5.55, 3.102], [8.196, 7.266, 6.271], [7.286, 7.788, 7.35], [2.911, 2.469, 0.124], [0.161, 8.884, 8.826], [5.076, 7.336, 5.35], [9.786, 9.628, 2.129], [7.929, 8.476, 0.122], [0.304, 4.973, 6.031], [9.409, 6.599, 3.355], [6.742, 3.944, 5.302], [4.535, 5.407, 6.725], [8.032, 6.532, 2.745], [4.8, 6.296, 0.239], [9.938, 6.916, 0.118], [1.862, 0.634, 3.347], [8.378, 8.056, 5.026], [8.852, 4.855, 5.695], [4.369, 2.764, 0.425], [1.116, 6.714, 9.139], [4.594, 3.022, 3.974], [8.669, 2.352, 5.482], [0.036, 0.35, 8.429], [2.275, 3.459, 9.128], [3.414, 6.088, 7.171], [4.467, 1.683, 6.673], [5.838, 0.643, 2.347], [3.967, 1.833, 3.535], [4.493, 0.532, 7.68], [0.791, 3.572, 9.455], [8.543, 4.175, 2.063], [9.543, 7.56, 4.31], [1.474, 8.128, 8.624], [4.609, 0.641, 2.98], [2.502, 6.904, 3.224], [1.872, 3.109, 3.366], [5.779, 7.403, 0.468], [3.612, 7.02, 2.36], [2.516, 8.73, 9.574], [9.364, 0.726, 7.13], [2.526, 3.065, 7.658], [1.801, 5.594, 3.336], [7.883, 5.885, 5.786], [4.327, 8.236, 2.269], [0.551, 3.111, 2.907], [6.284, 9.531, 1.567], [0.592, 0.691, 2.814], [9.573, 1.901, 6.471], [9.292, 8.189, 9.606], [2.549, 4.348, 3.522], [9.958, 1.905, 2.564], [3.859, 9.397, 2.908], [8.635, 0.391, 1.516], [6.631, 5.412, 5.44], [7.199, 6.754, 8.476], [8.146, 2.968, 1.34], [3.926, 2.993, 7.187], [3.139, 7.392, 6.764], [7.402, 3.073, 0.203], [5.484, 8.367, 1.441], [6.16, 3.458, 6.665], [4.098, 5.885, 1.519], [7.59, 9.514, 0.98], [1.894, 8.049, 7.159], [4.801, 4.006, 6.971], [2.56, 1.862, 3.471]], "H": [[6.229, 2.165, 8.669], [6.565, 1.322, 6.205], [0.442, 9.148, 1.377], [6.845, 9.524, 5.304], [1.962, 6.221, 9.618], [3.269, 5.209, 1.294], [5.298, 5.416, 9.801], [5.187, 9.727, 7.361], [4.943, 1.854, 0.574], [4.82, 3.311, 9.574], [0.097, 8.816, 6.598], [2.013, 3.78, 7.014], [6.405, 6.038, 8.268], [7.943, 2.051, 8.398], [4.782, 0.84, 8.683], [0.782, 6.103, 8.303], [3.505, 0.078, 7.738], [6.875, 3.607, 7.477], [0.881, 4.217, 5.499], [6.449, 1.532, 2.345], [0.36, 2.585, 9.619], [2.464, 9.815, 9.606], [2.07, 2.088, 7.477], [5.697, 7.791, 4.598], [7.712, 8.707, 7.746], [0.458, 4.813, 7.098], [3.536, 8.461, 9.298], [7.493, 5.604, 0.906], [0.722, 5.951, 5.797], [0.666, 4.127, 0.41], [0.32, 7.078, 1.143], [8.013, 1.589, 5.097], [7.165, 1.004, 9.577], [6.572, 2.242, 3.989], [2.332, 8.368, 0.613], [1.039, 0.787, 8.462], [8.541, 0.108, 6.786], [2.329, 2.446, 1.046], [7.949, 7.408, 2.099], [6.961, 8.91, 3.656], [2.755, 4.43, 9.297], [3.77, 9.022, 5.53], [0.528, 9.299, 4.549], [4.483, 3.362, 1.327], [6.287, 8.031, 7.005], [0.183, 4.065, 8.694], [4.801, 5.281, 2.104], [9.454, 0.842, 9.239], [4.411, 5.14, 4.199], [3.79, 1.372, 5.859], [2.815, 1.474, 9.664], [7.298, 6.693, 3.531], [0.315, 2.599, 6.874], [7.061, 4.061, 9.883], [2.738, 5.591, 7.84], [6.631, 4.972, 2.261], [9.432, 8.807, 2.75], [8.138, 6.188, 8.511], [4.074, 6.601, 9.455], [9.18, 7.154, 6.753], [8.183, 0.015, 4.208], [9.28, 6.048, 0.167]]}}, "run_times": ["melt and quenches on learned NEPs in LAMMPS, and an anneal on PET-MAD-S 1.6, 6 runs (144 to 145 atoms): 8,722 to 12,183 s each on 4 vCPUs (AMD EPYC).", "r²SCAN+rVV10 relaxation in VASP, 6 runs (144 to 145 atoms): 412 to 613 s each on 16 vCPUs (Intel Xeon).", "r²SCAN response to a field in VASP, with no result, 3 runs: 65 to 76 s each on 16 vCPUs (AMD EPYC).", "r²SCAN+rVV10 elastic constants in VASP, 6 runs (144 to 145 atoms): 716 to 1,958 s each on 16 vCPUs (AMD EPYC, Intel Xeon).", "HSE06 levels in VASP, 4 runs (144 atoms): 123 to 613 s each on 16 vCPUs (AMD EPYC, Intel Xeon).", "r²SCAN optical spectrum in VASP, 4 runs (144 atoms): 436 to 623 s each on 16 vCPUs (AMD EPYC, Intel Xeon).", "r²SCAN response to a field in VASP (144 atoms): 1,481 s on 16 vCPUs (Intel Xeon).", "r²SCAN+rVV10 force constants in VASP (144 atoms): 812 s on 16 vCPUs (AMD EPYC)."]}